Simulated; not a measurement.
{"formula": "AcTcO4Br", "space_group": "C2/m", "property": "relaxed structure and formation energy", "method": {"name": "r²SCAN", "program": "dft", "known_error": "On oxides and halides in our tests, it missed measured formation enthalpies by 0.07 eV per atom and volumes by 1% on average. Its competing phases and elements may have used any of our builds."}, "notes": ["A learned potential took the relaxation's first steps, and DFT finished it. No distortion of lower symmetry was looked for, except any that an order of spins or orbitals brings, so the crystal may be unstable against one.", "The values with spin–orbit coupling rest on a further run, with no atom moved and the spins started along c. All the others leave it out.", "In our tests the cohesive energies of 22 transition metals missed by 0.4 eV per atom on average, and a compound carries its elements' errors in proportion.", "The density takes Tc's mass number as 98.", "A label such as O1 counts that element's sites, in the structure's order.", "Our list of phases has no other structure of this formula, so none was compared.", "Technetium and actinium have no stable isotopes, so this crystal is radioactive.", "Its gap is called direct or indirect in the zone of the magnetic cell, which is twice as large as the crystal's primitive cell and folds its bands.", "r²SCAN can choose the wrong magnetic order, or give one to a crystal that really has none."], "caution": "Some of these results are doubtful; see the notes after them.", "structure": {"cell": {"a": 11.07, "b": 7.583, "c": 7.237, "beta": 102.49}, "sites": [["Ac", "4i", 0.2288, 0, 0.1264], ["Tc", "4i", 0.3704, 0, 0.7287], ["O", "4i", 0.2897, 0, 0.496], ["O", "4i", 0.4703, 0, 0.2231], ["O", "8j", 0.1843, 0.3262, 0.1384], ["Br", "4i", 0.0252, 0, 0.7526]], "relaxed_in": "r²SCAN", "before_relaxation": {"source": "a calculated one from the Alexandria database", "space_group": "C2/m", "cell": {"a": 11.139, "b": 7.686, "c": 7.297, "beta": 103.25}, "sites": [["Ac", "4i", 0.2284, 0, 0.1234], ["Tc", "4i", 0.3683, 0, 0.7293], ["O", "4i", 0.2922, 0, 0.4904], ["O", "4i", 0.4702, 0, 0.2177], ["O", "8j", 0.1884, 0.325, 0.1419], ["Br", "4i", 0.0208, 0, 0.7534]]}}, "values": {"formation_energy_eV_per_atom": -2.274, "energy_above_hull_meV_per_atom": 22, "cohesive_energy_eV_per_atom": 5.49, "band_gap_eV": 0.53, "gap_is_direct": false, "least_direct_gap_eV": 0.57, "density_g_per_cm3": 5.25, "volume_Å3_per_atom": 21.19, "magnetic_order": "antiferromagnetic", "kind_of_order_is_decided_in_this_method": false, "net_moment_μB_per_formula_unit": 0.0, "formation_energy_with_spin_orbit_eV_per_atom": -2.271, "band_gap_with_spin_orbit_eV": 0.53, "dimensions_of_bonding": 3, "is_polar": false, "nearest_neighbours_Å": {"Tc–O": 1.72, "Ac–O": 2.53, "Ac–Br": 3.12}, "neighbours": {"Ac": "6 O (2 at 2.53, 2 at 2.61 and 2 at 2.67 Å) and 2 Br at 3.12 and 3.13 Å", "Tc": "4 O (1 at 1.72, 1 at 1.73 and 2 at 1.81 Å) [TcO₄ tetrahedron, angles 93 to 119°]", "O1": "1 Tc at 1.73 Å and 1 Ac at 2.61 Å", "O2": "1 Tc at 1.72 Å and 1 Ac at 2.61 Å", "O3": "1 Tc at 1.81 Å and 2 Ac at 2.53 and 2.67 Å", "Br": "2 Ac at 3.12 and 3.13 Å (106° apart)"}, "shortest_distances_of_other_pairs_Å": {"Ac–Tc": 3.56}, "lowest_mixture_of_other_formulas": [{"formula": "AcTc3O12", "space_group": "R3c", "share_of_atoms": 0.476, "formation_energy_eV_per_atom": -1.878, "structure_is_from": "Alexandria"}, {"formula": "Ac4Tc6O19", "space_group": "I23", "share_of_atoms": 0.259, "formation_energy_eV_per_atom": -2.488, "structure_is_by_analogy": true}, {"formula": "AcOBr", "space_group": "P4/nmm", "share_of_atoms": 0.134, "formation_energy_eV_per_atom": -3.309, "structure_is_from": "the Materials Project"}, {"formula": "AcBr3", "space_group": "P6_3/m", "share_of_atoms": 0.131, "formation_energy_eV_per_atom": -2.4, "structure_is_from": "the Materials Project"}], "energy_above_that_mixture_meV_per_atom": 22}, "notes_on_the_results": {"notes": ["The hull is built from a list of measured and predicted phases of these elements, in the same method. Most of those were relaxed by a learned potential and then loosely by DFT, which in a few left the potential's cell as it was. Where a further search of such a phase's structure and magnetic order ended lower and lowers the hull, that result counts.", "Through its 6 O and 2 Br, Ac shares edges with 3 Ac and 1 Tc, and corners with 4 Tc. Through its 4 O, Tc shares an edge with 1 Ac, and corners with 4 Ac.", "The formation energy is relative to fcc Ac, hcp Tc, O₂ molecules and solid Br₂.", "The magnetic order is undecided, since the lowest states are too close to rank with confidence.", "The gap depends on the order: in r²SCAN and on the same k-points, another state, with a net moment of 1.0 μB per formula unit, has a gap that is 0.16 eV narrower.", "Without a U, the gap in r²SCAN of a compound with moments on an open d shell can be several times too narrow."]}, "run_times": {"relaxation_and_ground_state": ["The learned potential PET-MAD, first guess at the structure, which DFT may not use (14 atoms): 10 s on 4 vCPUs (Intel Xeon).", "r²SCAN single point, 7 runs (14 atoms): from 22 s (48 k-points, light settings) to 72 s (48 k-points, spin-polarised, light settings) on 4 vCPUs (Intel Xeon), summing to 5.4 min.", "r²SCAN single point, 13 runs (spin-polarised): from 18 s (28 atoms, 24 k-points, light settings) to 70 s (28 atoms, 72 k-points) on 16 vCPUs (Intel Xeon), summing to 6.7 min.", "r²SCAN relaxation (14 atoms, 75 k-points, spin-polarised, 7 steps): 2.0 min on 16 vCPUs (Intel Xeon).", "r²SCAN single point with band energies, 3 runs (28 atoms, spin-polarised): from 32 s (24 k-points, bands at 12 k-points) to 2.2 min (72 k-points, bands at 77 k-points) on 16 vCPUs (Intel Xeon), summing to 4.1 min.", "r²SCAN+SOC single point with band energies (28 atoms, 24 k-points, bands at 12 k-points): 7.2 min on 16 vCPUs (Intel Xeon).", "Together these used 5.7 vCPU-hours."]}}